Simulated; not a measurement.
{"material": "amorphous Si₅₉Li₃₀B₁₁ oxide", "nominal_atomic_percent": {"B": 4.41, "Li": 12.02, "O": 59.92, "Si": 23.65}, "how_its_cells_were_made": "The learned potential PET-MAD-S 1.6 cooled 6 melts of about 98 atoms (starting temperature 4000 to 4400 K) at 110 to 120 K/ps, with its pressure corrected to DFT's, to 45% of their starting temperature, and then to 300 K in a few ps. VASP, in r²SCAN+rVV10 without spin, then relaxed each glass's atoms and volume at 0 K. Springs kept the hot anions from pairing. So fast a quench leaves more disorder than a real glass has, and the composition may really crystallise or unmix.", "caution": "Some of these results are doubtful; see the notes after them.", "cell": "Number 6 of 6. One cell's values scatter about the glass's.", "atoms_in_the_cell": {"B": 5, "Li": 11, "O": 59, "Si": 23}, "structure": {"method": "A learned potential's quench, last relaxed in r²SCAN+rVV10 by our DFT code.", "cubic_cell_side_angstrom": 10.629, "positions_angstrom": {"B": [[1.46, 2.77, 2.65], [8.51, 4.27, 7.88], [3.08, 2.41, 4.59], [5.73, 7.94, 9.44], [8.73, 9.55, 8.88]], "Li": [[0.59, 3.7, 8.65], [2.93, 4.41, 8.52], [7.92, 4.38, 3.16], [0.9, 8.59, 2.47], [9.33, 4.95, 4.97], [2.87, 9.93, 1.07], [8.6, 1.66, 8.24], [1.92, 5.11, 5.66], [3.35, 8.57, 7.89], [5.84, 5.6, 7.79], [6.2, 9.94, 8.25]], "O": [[3.48, 9.4, 6.11], [8.09, 1.4, 5.86], [7.38, 7.44, 6.21], [3.72, 1.05, 0.24], [7.79, 5.88, 4.19], [2.21, 2.85, 9.34], [9.11, 9.38, 6.25], [1.62, 7.71, 8.65], [6.18, 1.26, 1.54], [6.33, 9.13, 2.36], [3.51, 1.37, 5.36], [0.47, 5.4, 4.54], [7.95, 10.61, 8.79], [10.1, 9.53, 9.21], [8.68, 2.18, 1.13], [1.86, 8.98, 3.94], [8.14, 10.18, 1.0], [10.25, 0.79, 4.87], [3.55, 3.71, 4.87], [2.2, 2.11, 3.6], [9.08, 3.21, 4.13], [4.39, 3.23, 1.53], [0.24, 6.47, 10.4], [4.2, 1.41, 8.36], [3.89, 8.24, 2.17], [6.38, 5.1, 1.2], [4.62, 10.1, 3.9], [1.98, 7.29, 6.15], [4.7, 4.07, 7.99], [5.56, 7.57, 4.27], [8.25, 8.28, 8.49], [5.78, 4.17, 3.46], [1.43, 8.81, 0.61], [10.52, 3.85, 0.09], [6.62, 2.14, 7.79], [8.49, 5.35, 10.42], [9.41, 3.42, 8.13], [1.02, 9.66, 6.37], [1.65, 6.68, 2.48], [1.4, 5.23, 7.61], [4.04, 5.69, 2.29], [10.07, 7.02, 7.04], [10.44, 1.36, 10.07], [5.71, 0.21, 6.21], [1.93, 0.17, 9.1], [7.77, 7.46, 0.99], [9.97, 5.49, 2.06], [0.64, 1.99, 1.86], [5.06, 8.28, 8.37], [5.72, 2.68, 10.06], [8.1, 0.86, 3.31], [6.07, 8.96, 10.37], [2.86, 6.75, 0.15], [1.55, 4.11, 2.48], [7.62, 5.08, 7.55], [5.88, 2.73, 5.42], [6.14, 6.62, 9.71], [10.4, 0.83, 7.54], [5.56, 5.48, 5.68]], "Si": [[7.78, 0.97, 1.74], [2.93, 1.45, 9.39], [0.3, 0.27, 8.99], [6.67, 6.59, 5.02], [6.57, 1.59, 6.28], [1.02, 6.77, 7.4], [3.09, 6.87, 1.76], [1.47, 7.54, 10.28], [5.01, 1.99, 0.7], [8.72, 7.96, 6.96], [8.93, 1.68, 4.46], [0.72, 5.41, 3.0], [5.12, 4.57, 2.05], [9.97, 5.34, 0.44], [5.25, 2.7, 8.5], [10.3, 10.5, 6.2], [5.07, 8.7, 3.23], [7.1, 8.94, 0.99], [2.04, 8.8, 5.46], [10.24, 2.36, 0.65], [4.3, 10.59, 5.4], [5.17, 4.07, 4.96], [7.18, 6.15, 0.24]]}}, "density": {"method": "The volume that VASP's r²SCAN+rVV10 gave after the learned potential's quench.", "known_error": "It was 4% from the measured density (root mean square) in 45 oxide glasses and dense films.", "g_per_cm3": 2.38}, "thermal_conductivity": {"method": "Calculated by the harmonic theory of Allen and Feldman, in r²SCAN+rVV10 without spin, by our plane-wave PAW DFT code. That relaxed the cell's atoms again at its volume, to 0.003 eV/Å, and found its force constants by perturbation theory, at 500 eV and Γ. They were interpolated to 4×4×4 wavevectors, with the long-ranged forces of the Born charges. A mode's diffusivity sums its couplings to the others by the heat flux, and we gave that sum's delta function a Gaussian's standard deviation of 1.5 meV, which is four spacings of the lower half of the modes. The modes have Bose–Einstein statistics, and the structure is frozen at every temperature. Anharmonicity, the long free paths of sound waves, any electrons' heat and a film's interfaces are left out.", "known_error": "It usually reads low, and it failed its check on films. For about 55 bulk oxide glasses at room temperature, it gave a median 0.8 of the measured value, and 0.65 to 1.1 for eight in ten. About a quarter of those were measured as diffusivities, which we multiplied by our own heat capacities. For 19 oxide and nitride films the median was 0.8 too, but that range was 0.5 to 1.6, and it predicted the changes between one laboratory's films no better than assuming none. In–Zn and In–Ga–Zn oxides read 0.45 to 0.75, and no oxide of Hf or Zr could be checked. Other temperatures are nearly unchecked, and the cold values can be much lower still, as Si₃N₄'s was at 100 K.", "at_300_k_w_per_m_k": 0.957, "along_x_y_and_z_at_300_k_w_per_m_k": [0.978, 0.983, 0.91], "by_temperature_w_per_m_k": {"100 K": 0.472, "150 K": 0.66, "200 K": 0.792, "250 K": 0.887, "300 K": 0.957, "400 K": 1.05, "500 K": 1.11, "600 K": 1.15}}, "dielectric_response": {"method": "Perturbation theory in r²SCAN+rVV10 by our DFT code, on a shifted 2×2×2 mesh, with the ions' part from the harmonic modes at Γ. One soft mode can dominate that part in a cell.", "known_error": "These weren't themselves checked against measurements. In 356 oxide cells both constants were a median 2% above those of a method in VASP, whose static constant erred by about 25% against measured oxides. That one was 1.6 to 1.8 times too high for five of nine films with much La or Zr, and only 0.4 to 0.6 of the four highest measured constants, those of Nb₂O₅, SrTa₂O₆, LaLuO₃ and a bismuth borate.", "electronic_dielectric_constant": 2.36, "static_dielectric_constant": 5.81, "mean_born_charges_e": {"B": 2.03, "Li": 1.08, "O": -1.62, "Si": 3.2}}, "notes_on_the_results": {"caution": ["In this cell, as last relaxed in r²SCAN+rVV10 by our DFT code, boron has only two neighbours within 2 Å at 1 of 5 sites. The learned potential's fast quench often leaves such atoms, which a real glass needn't have. In r²SCAN+rVV10, cells with them typically have a harmonic mode at 1,800 to 2,100 cm⁻¹, which cells without them lack."]}, "run_times": ["r²SCAN+rVV10 relaxation, perturbation theory with a field and Allen–Feldman sums in our DFT code (98 atoms): 348 s on 16 vCPUs (AMD EPYC)."]}